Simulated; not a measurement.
{"formula": "HfMnZn4", "space_group": "F-43m", "property": "magnetic ground state among collinear orders", "method": {"name": "r²SCAN", "program": "dft", "known_error": "On metals of V to Ni other than oxides and halides in our tests, it told rightly whether a magnet has a net moment or is an antiferromagnet in 82 of 96, made strong magnets' net moments 14% too large on average, and gave moments to 13 of 22 that have no magnetic order. Its competing phases and elements may have used any of our builds. Put on one zero, their energies agreed within 0.13 meV per atom in nine of ten, but about one magnetic run in fifty ended in another state."}, "notes": ["The moments are spins alone, and a site's is that within a sphere whose radius is about 0.4 of its atom's shortest bond.", "The values with spin–orbit coupling rest on a further run, with no atom moved and the spins started along c. All the others leave it out.", "Plain r²SCAN's moments in the antiferromagnetic metals that we tested were about right where the measured ones are large, but 1 to 2 μB too high where those are about 2 μB or less. Plain r²SCAN also gives moments, small or large, to many metals that have no magnetic order."], "caution": "Some of these results are doubtful; see the notes after them.", "values": {"magnetic_order": "antiferromagnetic", "kind_of_order_is_decided_in_this_method": true, "net_moment_μB_per_formula_unit": 0.0, "site_moments_μB": {"Hf": [0.22, -0.22], "Mn": [3.5, -3.5], "Zn": [0.02, -0.02]}, "with_spin_orbit": {"sizes_of_spin_moments_μB": {"Hf": 0.23, "Mn": 3.51}}, "without_it_on_the_same_k_points": {"sizes_of_spin_moments_μB": {"Hf": 0.23, "Mn": 3.51}}, "list_of_orders": [{"order": "the ground state's order (spins opposed in half of the Mn–Mn pairs at 5.01 Å and all at 7.08 Å)", "energy_meV_per_magnetic_atom": -10.2}, {"order": "parallel spins on Mn with Hf opposed", "energy_meV_per_magnetic_atom": 0}, {"order": "spins opposed in 2/3 of the Mn–Mn pairs at 5.01 Å and none at 7.08 Å", "energy_meV_per_magnetic_atom": 31}, {"order": "spins opposed in 2/3 of the Mn–Mn pairs at 5.01 Å and 1/3 at 7.08 Å", "energy_meV_per_magnetic_atom": 63}]}, "structure": {"cell": {"a": 7.102}, "sites": [["Hf", "4a", 0, 0, 0], ["Mn", "4c", 0.25, 0.25, 0.25], ["Zn", "16e", 0.6248, 0.6248, 0.6248]], "relaxed_in": "r²SCAN", "starting_structure": "a calculated one from the Alexandria database"}, "ground_state": {"method": "r²SCAN", "program": "dft", "energy_above_hull_meV_per_atom": 53}, "notes_on_the_results": {"notes": ["By their coarse meshes of k-points, the list's energies can be several meV off.", "Spins are opposed in half of the Mn–Mn pairs at 5.02 Å and in all at 7.10 Å. The spins form alternating (111) layers, 4.1 Å apart.", "This is the lowest state found from five collinear starts. The list's distances and energies, per Mn, are from rougher runs with fewer k-points, on the structure relaxed from parallel spins. With the two compared states relaxed and with the full k-points, this state lies 15.4 meV per Mn below the state whose large Mn spins are parallel.", "By our own fit to the orders' energies, the couplings compete. So a non-collinear order, which this search leaves out, is likely to be lower.", "In its magnetic order, a distortion shifts atoms by up to 0.02 Å, which is averaged out in the structure that is given."]}}